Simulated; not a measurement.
{"formula": "Sr3Bi2Te2S4", "space_group": "R-3m", "property": "one free layer's structure and bands, and the energy to peel it off the crystal", "method": {"name": "r²SCAN+rVV10, with HSE06 for the gap that is marked so", "program": "dft", "known_error": "In our tests its exfoliation energies lay within the wide scatter of measurements for three crystals and 35% under the one measurement for a fourth, the gaps of 11 monolayers were on average a fifth narrower than tunnelling spectra give on a substrate (which itself narrows them), and the ionisation energies of three dichalcogenides were within 0.15 eV of the usual values on a substrate, so that with the narrow gaps their affinities came out 0.4 to 0.6 eV too large, while wide-gap BN's ionisation energy was 1.5 eV too small. Those tests were all without HSE06."}, "notes": ["The layer's other figures leave out spin–orbit coupling.", "The shortest contact between the crystal's layers is Te–Te.", "The layer was relaxed with about 14 Å of vacuum between its images, keeping its symmetry, and wasn't tested for distortions or unstable vibrations. Its cell is converged to about 0.3% by its stress, with any steps made between relaxations in fixed cells.", "The space group and the ground state are the bulk crystal's, as are the sizes of the errors in the later notes, though their warnings about the method hold for the layer too.", "The remaining notes are on the crystal's structure and ground state.", "The ground state's two gaps alone don't show whether spin–orbit coupling has inverted the bands.", "Without spin–orbit coupling, the gap in r²SCAN+rVV10 of a compound of Pb, Bi or Po can be far wider than the real one, as it is in PbTe and Bi₂Te₃.", "With spin–orbit coupling a gap in r²SCAN+rVV10 is usually too narrow, unless the bands are inverted, so it needn't be nearer the real one than the gap without."], "caution": "Some of these results are doubtful; see the notes after them.", "structure": {"free_layer": {"layer_group_in_its_standard_setting": "p-3m1", "cell": {"a": 4.261, "b": 4.261, "gamma": 120.0}, "columns": ["element", "x", "y", "height_Å"], "atoms": [["Sr", 0.3333, 0.6667, -3.469], ["Sr", 0.0, 0.0, 0.0], ["Sr", 0.6667, 0.3333, 3.469], ["Bi", 0.6667, 0.3333, -6.96], ["Bi", 0.3333, 0.6667, 6.96], ["Te", 0.3333, 0.6667, -8.721], ["Te", 0.6667, 0.3333, 8.721], ["S", 0.0, 0.0, -5.163], ["S", 0.6667, 0.3333, -1.734], ["S", 0.3333, 0.6667, 1.734], ["S", 0.0, 0.0, 5.163]], "relaxed_in": "r²SCAN+rVV10"}, "bulk_crystal": {"cell": {"a": 4.261, "c": 61.865}, "sites": [["Sr", "3a", 0, 0, 0], ["Sr", "6c", 0, 0, 0.2773], ["Bi", "6c", 0, 0, 0.4458], ["Te", "6c", 0, 0, 0.1923], ["S", "6c", 0, 0, 0.0835], ["S", "6c", 0, 0, 0.3614]], "relaxed_in": "r²SCAN+rVV10", "starting_structure": "a calculated one, made by putting other elements into a structure from the Materials Project or the Crystallography Open Database and relaxing it with the learned potential PET-OMat"}}, "values": {"exfoliation_energy_meV_per_Å2": 18.0, "exfoliation_energy_meV_per_atom": 26, "layer_band_gap_eV": 1.83, "layer_gap_is_direct": false, "layer_least_direct_gap_eV": 2.06, "layer_valence_top_at": "a point 0.2 of the way from Γ to K", "layer_conduction_bottom_at": "Γ", "layer_band_gap_hse06_eV": 2.11, "layer_band_gap_with_spin_orbit_eV": 0.98, "layer_ionisation_energy_eV": 5.91, "layer_electron_affinity_eV": 4.07, "layer_magnetic_order": "none", "layer_thickness_between_outermost_nuclei_Å": 17.44, "layer_strain_when_freed_percent": 0.0, "layer_spacing_in_the_crystal_Å": 20.62, "shortest_contact_between_layers_Å": 4.02}, "ground_state": {"method": "r²SCAN+rVV10", "program": "dft", "energy_above_hull_meV_per_atom": 12, "magnetic_order": "none"}, "notes_on_the_results": {"notes": ["Where the edges lie is less sure than the gap, since other valleys may come close.", "In HSE06, by the DFT code, at the same positions and without spin–orbit coupling, the layer's gap is 2.11 eV, indirect by 0.24 eV. The crystal's gap in HSE06 is 1.56 eV.", "In the DFT code's r²SCAN+rVV10, the layer's gap is 0.98 eV with spin–orbit coupling and 1.83 eV without."]}, "run_times": {"this_property": ["r²SCAN+rVV10 single point, 7 runs (11 atoms): from 7 s (25 k-points, cell with vacuum) to 27 s (72 k-points) on 4 vCPUs (AMD EPYC), summing to 1.8 min.", "r²SCAN+rVV10 single point (11 atoms, 72 k-points): 8 s on 16 vCPUs (AMD EPYC).", "r²SCAN+rVV10 relaxation in a fixed cell, 2 runs (11 atoms, 36 k-points, cell with vacuum): 8 s (5 steps) and 9 s (6 steps) on 16 vCPUs (AMD EPYC).", "r²SCAN+rVV10 single point with band energies, 6 runs (11 atoms, cell with vacuum): from 7 s (27 k-points, bands at 27 k-points) to 10 s (36 k-points, bands at 30 k-points) on 16 vCPUs (AMD EPYC), summing to 51 s.", "r²SCAN+rVV10 single point with band energies, 4 runs (11 atoms, cell with vacuum): from 13 s (27 k-points, bands at 14 k-points) to 18 s (36 k-points, bands at 14 k-points) on 4 vCPUs (AMD EPYC), summing to 62 s.", "HSE06 single point with band energies (11 atoms, 27 k-points, bands at 2 k-points, cell with vacuum): 27 s on 16 vCPUs (AMD EPYC).", "HSE06 single point (11 atoms, 49 k-points): 15 s on 16 vCPUs (AMD EPYC).", "r²SCAN+rVV10+SOC single point with band energies, 2 runs (11 atoms, 25 k-points, cell with vacuum): 13 s (with a search for the band edges over many further k-points) and 15 s (bands at 12 k-points) on 16 vCPUs (AMD EPYC).", "Together these used 50 vCPU-minutes."]}}